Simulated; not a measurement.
{"title": "The residual resistivity of Ru (hcp) with Ga on sites of Ru, 3.1 for each 100 of all its sites", "composition, at.%": {"Ru": 96.9, "Ga": 3.1}, "the perfect crystal": "Ru (hcp), P6_3/mmc (194)", "series": ["The residual resistivity of Ru (hcp) with Ga on sites of Ru", "The residual resistivity of Ru (hcp) with defects, about 3 for each 100 of all the crystal's sites", "The residual resistivity of metals with Ga on sites of the host, about 3 for each 100 of all the crystal's sites"], "method": "The Kubo–Greenwood formula, summed by our own script on the levels and velocities of plane-wave PAW DFT in VASP 6.6.1, in r²SCAN, PBEsol and LDA, all on structures that PBEsol relaxed at 400 eV on 2×2×2 k-points. Each method has one self-consistent run on each cell, on 8 other inequivalent k-points, at 400 eV, with a Gaussian smearing of 0.1 eV and the PBE PAW datasets Ga and Ru. The runs have no spin, and no moments were tried. A periodic cell conducts perfectly by itself, so each one's conductivity, as a mean over directions, was summed with an added scattering rate η of 0.1 to 0.5 eV (a Lorentzian's half width), and fitted to 1/(ρ + aη) + cη. The result is the cells' mean ρ, and the extrapolation is our own. The atoms are at rest, so it leaves out phonons, as well as grain boundaries, surfaces, spin–orbit coupling and localisation beyond the cell.", "structures found by": "Three supercells of different shapes each had 192 Ru sites. In each, 6 random Ru atoms were replaced by Ga. Each cell was shaken and relaxed on the learned potential PET-MAD, and PBEsol then relaxed its atoms and its cell. The disorder is frozen in, and wasn't annealed. We didn't calculate whether the crystal would hold so much, or would hold it in this form, so a real film may instead have other defects, clusters or a second phase.", "our tests": "We compared about 680 of our results with about 3 defects for each 100 sites, in PBEsol, with the dilute limit by another method and program, which they needn't match exactly. In hosts with ample carriers, about 530 defects with no spin gave a median of 0.99 times that limit, with four fifths between 0.78 and 1.22 times, and all between 0.3 and 2.5. Another 70 weak scatterers, whose limit is under 5 µΩ·cm, gave 0.8 to 2.3 times, and 34 that were run with spin 0.2 to 1.9. In semimetals and other hosts with few carriers, 46 gave 0.1 to 3.3 times. That leaves out the cases that we call unresolved and ten whose guests lay in another place, and no larger amount was compared. The functionals share these errors, so their spread is no bound on them.", "lab check": "This method narrowly passed its lab check on crystals. r²SCAN (or PBEsol, for three with moments) was off by a factor of 1.32 on average, where our limit for passing is 1.35, against the measured residual resistivities of 21 crystals with 2 to 26% of vacancies or solutes. It gave 0.6 to 1.3 times the measured value, but 3.5 times for one nitride whose perfect crystal is unstable. It put in the right order all ten pairs that differ only in amount, and whose measured values differ by over 20%. None had interstitials or exchanged atoms, and none was of NiAl, TiN, Ru, Mo, Rh or Ir.", "results": {"r²SCAN": {"the residual resistivity, in µΩ·cm": 20.4, "the same from each cell alone, µΩ·cm": [18.4, 20.5, 22.3], "the same from η of 0.2 to 0.6 eV, µΩ·cm": 21.3, "the same for the perfect crystal, which should give zero, µΩ·cm": 0.3, "states at the Fermi level, per eV and atom": 0.78, "the perfect crystal's states there": 0.83}, "PBEsol": {"the residual resistivity, in µΩ·cm": 20.7, "the same from each cell alone, µΩ·cm": [19.2, 20.5, 22.4], "the same from η of 0.2 to 0.6 eV, µΩ·cm": 21.7, "the same for the perfect crystal, which should give zero, µΩ·cm": 0.3, "states at the Fermi level, per eV and atom": 0.81, "the perfect crystal's states there": 0.85}, "LDA": {"the residual resistivity, in µΩ·cm": 20.2, "the same from each cell alone, µΩ·cm": [18.4, 20.3, 22.0], "the same from η of 0.2 to 0.6 eV, µΩ·cm": 21.2, "the same for the perfect crystal, which should give zero, µΩ·cm": 0.3, "states at the Fermi level, per eV and atom": 0.81, "the perfect crystal's states there": 0.86}}, "the methods' range, as % of their mean": 2, "the resistivity over the number of defects for each 100 of all the sites, µΩ·cm": {"r²SCAN": 6.5, "PBEsol": 6.6, "LDA": 6.5}, "each element's rough share of the states at the Fermi level within the atoms' spheres, in r²SCAN, %": {"Ru": 99, "Ga": 1}, "the relaxed cells, in PBEsol": {"density, g/cm³": 12.5, "the perfect crystal's density, g/cm³": 12.7, "swelling over the perfect crystal with as many sites, % by volume (unsure by 0.5 points or more)": 0.2, "the largest principal strain of any cell against the perfect crystal, at equal volumes, % (unsure by up to 2 points)": 0.2, "rms move of the atoms from their sites, Å": 0.02, "shortest and typical distance from an atom of the first element to the nearest of the second, Å": {"Ga–Ga": [2.71, 3.72], "Ga–Ru": [2.62, 2.65], "Ru–Ru": [2.57, 2.61]}}, "the first cell": {"vectors, Å": [[5.374, -9.308, -8.498], [10.743, 0.002, 8.493], [-5.371, -9.301, 8.491]], "atoms, Å": [["Ga", 0.0, -7.76, 1.07], ["Ga", 6.71, -8.49, -1.02], ["Ga", 6.72, -10.12, -3.21], ["Ga", 5.38, -1.55, 3.18], ["Ga", 8.05, -3.09, 5.3], ["Ga", 1.35, -3.87, -1.06], ["Ru", 1.35, -14.73, 1.07], ["Ru", 2.69, -15.52, 3.17], ["Ru", 0.0, -12.41, 1.05], ["Ru", 1.35, -13.18, 3.18], ["Ru", 0.01, -12.4, 5.29], ["Ru", 1.33, -13.18, 7.42], ["Ru", -1.34, -10.09, 5.3], ["Ru", 0.0, -10.85, 7.44], ["Ru", -2.69, -7.75, 5.3], ["Ru", -1.35, -8.54, 7.43], ["Ru", 2.69, -17.05, 1.04], ["Ru", 4.02, -17.8, 3.18], ["Ru", 4.02, -14.74, 5.3], ["Ru", 5.37, -15.51, 7.42], ["Ru", 2.68, -12.39, 1.06], ["Ru", 4.03, -13.18, 3.18], ["Ru", 2.69, -12.4, 5.32], ["Ru", 4.03, -13.19, 7.42], ["Ru", 1.35, -10.1, 1.06], ["Ru", 2.69, -10.85, 3.18], ["Ru", 1.34, -10.08, 5.31], ["Ru", 2.69, -10.85, 7.42], ["Ru", 1.35, -10.07, 9.52], ["Ru", 2.72, -10.85, 11.64], ["Ru", 1.35, -8.53, 3.22], ["Ru", -0.01, -7.76, 5.3], ["Ru", 1.34, -8.52, 7.42], ["Ru", 0.0, -7.75, 9.54], ["Ru", 1.35, -8.5, 11.67], ["Ru", -1.34, -5.41, 5.31], ["Ru", 0.0, -6.2, 7.44], ["Ru", 4.03, -14.73, 1.05], ["Ru", 5.37, -15.5, 3.18], ["Ru", 2.69, -12.41, -3.2], ["Ru", 4.03, -13.17, -1.06], ["Ru", 6.72, -14.73, 5.3], ["Ru", 8.06, -15.5, 7.42], ["Ru", 5.37, -12.41, 1.07], ["Ru", 6.72, -13.18, 3.17], ["Ru", 5.37, -12.4, 5.3], ["Ru", 6.72, -13.18, 7.44], ["Ru", 5.37, -12.4, 9.54], ["Ru", 6.72, -13.18, 11.69], ["Ru", 4.01, -10.08, -3.19], ["Ru", 5.37, -10.86, -1.04], ["Ru", 4.03, -10.08, 1.06], ["Ru", 5.37, -10.86, 3.19], ["Ru", 4.03, -10.08, 5.29], ["Ru", 5.37, -10.85, 7.44], ["Ru", 4.03, -10.08, 9.54], ["Ru", 5.35, -10.85, 11.67], ["Ru", 2.69, -7.76, -3.21], ["Ru", 3.99, -8.53, -1.07], ["Ru", 2.71, -7.75, 1.07], ["Ru", 4.03, -8.53, 3.2], ["Ru", 2.69, -7.75, 5.32], ["Ru", 4.03, -8.53, 7.43], ["Ru", 2.69, -7.75, 9.55], ["Ru", 4.03, -8.52, 11.67], ["Ru", 8.06, -17.06, 5.31], ["Ru", 9.41, -17.84, 7.44], ["Ru", 1.36, -5.42, 1.08], ["Ru", 2.69, -6.19, 3.19], ["Ru", 1.34, -5.43, 5.32], ["Ru", 2.68, -6.2, 7.43], ["Ru", 6.72, -14.73, 1.05], ["Ru", 8.05, -15.52, 3.18], ["Ru", -0.01, -3.11, 1.09], ["Ru", 1.34, -3.88, 3.17], ["Ru", 5.36, -12.44, -3.19], ["Ru", 6.72, -13.18, -1.08], ["Ru", 9.4, -14.73, 9.55], ["Ru", 0.0, -15.5, 3.17], ["Ru", 8.06, -12.41, 5.31], ["Ru", 9.4, -13.18, 7.42], ["Ru", 8.07, -12.39, 9.55], ["Ru", -1.34, -13.18, 3.17], ["Ru", 6.72, -10.08, 1.1], ["Ru", 8.06, -10.86, 3.2], ["Ru", 6.71, -10.08, 5.31], ["Ru", 8.06, -10.85, 7.43], ["Ru", 6.72, -10.08, 9.57], ["Ru", 8.06, -10.85, 11.67], ["Ru", 6.71, -10.08, 13.8], ["Ru", -2.68, -10.83, 7.42], ["Ru", 5.37, -7.75, -3.22], ["Ru", 5.35, -7.75, 1.11], ["Ru", 6.71, -8.53, 3.17], ["Ru", 5.38, -7.74, 5.31], ["Ru", 6.71, -8.53, 7.41], ["Ru", 5.39, -7.75, 9.56], ["Ru", 6.72, -8.53, 11.67], ["Ru", 5.36, -7.76, 13.79], ["Ru", -4.03, -8.52, 7.44], ["Ru", 4.04, -5.45, -3.2], ["Ru", 5.37, -6.17, -1.06], ["Ru", 4.02, -5.43, 1.06], ["Ru", 5.37, -6.2, 3.19], ["Ru", 4.02, -5.41, 5.31], ["Ru", 5.36, -6.2, 7.44], ["Ru", 4.02, -5.42, 9.56], ["Ru", 5.37, -6.2, 11.68], ["Ru", 9.4, -14.73, 5.3], ["Ru", 10.74, -15.5, 7.42], ["Ru", -2.69, -12.4, 5.28], ["Ru", 4.06, -3.9, -1.08], ["Ru", 2.69, -3.12, 1.09], ["Ru", 4.02, -3.89, 3.18], ["Ru", 2.71, -3.14, 5.3], ["Ru", 4.02, -3.87, 7.45], ["Ru", 8.06, -12.41, 1.06], ["Ru", 9.4, -13.18, 3.18], ["Ru", 1.34, -0.77, 1.07], ["Ru", 2.68, -1.56, 3.15], ["Ru", 8.07, -10.86, -1.03], ["Ru", 0.0, -17.05, 1.05], ["Ru", 6.72, -8.54, -5.35], ["Ru", 10.74, -12.41, 5.31], ["Ru", 1.34, -13.19, -1.07], ["Ru", 9.4, -10.08, 1.05], ["Ru", 10.74, -10.85, 3.18], ["Ru", 9.4, -10.08, 5.3], ["Ru", 10.74, -10.85, 7.43], ["Ru", 9.39, -10.1, 9.54], ["Ru", 0.0, -10.85, 3.19], ["Ru", 8.06, -7.75, -3.21], ["Ru", 9.42, -8.54, -1.06], ["Ru", 8.07, -7.74, 1.11], ["Ru", 9.41, -8.54, 3.19], ["Ru", 8.06, -7.76, 5.29], ["Ru", 9.4, -8.52, 7.4], ["Ru", 8.03, -7.74, 9.55], ["Ru", -1.35, -8.53, 3.21], ["Ru", 1.35, -14.74, 5.3], ["Ru", 8.07, -6.17, -1.05], ["Ru", 6.72, -5.44, 1.06], ["Ru", 8.05, -6.18, 3.2], ["Ru", 6.71, -5.46, 5.31], ["Ru", 8.06, -6.2, 7.43], ["Ru", 6.71, -5.43, 9.56], ["Ru", 8.06, -6.2, 11.67], ["Ru", 12.09, -14.73, 5.3], ["Ru", 2.69, -15.5, -1.08], ["Ru", 5.37, -3.1, 1.03], ["Ru", 6.73, -3.91, 3.15], ["Ru", 5.34, -3.1, 5.34], ["Ru", 6.73, -3.89, 7.46], ["Ru", 10.74, -12.41, 1.06], ["Ru", 12.08, -13.18, 3.19], ["Ru", -1.34, -10.08, 9.52], ["Ru", 9.42, -10.07, -3.17], ["Ru", 10.74, -10.86, -1.07], ["Ru", 12.1, -10.09, 5.3], ["Ru", 2.69, -10.86, -1.06], ["Ru", 10.75, -7.76, 1.07], ["Ru", 12.09, -8.53, 3.18], ["Ru", 10.74, -7.74, 5.32], ["Ru", 1.36, -8.53, -1.1], ["Ru", 9.41, -5.43, 1.06], ["Ru", 10.75, -6.21, 3.17], ["Ru", 9.4, -5.46, 5.3], ["Ru", 10.73, -6.21, 7.41], ["Ru", 9.38, -5.41, 9.56], ["Ru", 0.0, -6.2, 3.22], ["Ru", 2.69, -12.41, 9.56], ["Ru", 9.4, -3.88, 3.14], ["Ru", 9.38, -3.88, 7.44], ["Ru", 8.06, -3.11, 9.54], ["Ru", -1.35, -3.88, 3.19], ["Ru", 6.69, -0.74, 5.34], ["Ru", 8.06, -1.54, 7.47], ["Ru", 12.08, -10.08, 1.06], ["Ru", 13.43, -10.86, 3.18], ["Ru", 5.38, -17.07, 5.3], ["Ru", 12.08, -8.52, -1.06], ["Ru", 13.43, -7.76, 1.05], ["Ru", 4.03, -8.53, -5.31], ["Ru", 6.72, -14.73, 9.54], ["Ru", 13.43, -6.2, 3.18], ["Ru", 12.08, -5.43, 5.26], ["Ru", 2.71, -6.23, -1.07], ["Ru", 10.76, -3.09, 5.29], ["Ru", 4.05, -10.05, 13.79], ["Ru", 10.73, -1.52, 7.43], ["Ru", 14.77, -10.07, 1.06], ["Ru", 5.38, -10.85, -5.36]]}, "run_times": ["relaxations with the learned potential PET-MAD, and not DFT, 4 runs (192 atoms): 19 to 36 s each on 4 vCPUs (AMD EPYC, Intel Xeon).", "PBEsol relaxation, in VASP, 4 runs (192 atoms): 1,174 to 2,635 s each on 32 vCPUs (AMD EPYC, Intel Xeon).", "r²SCAN single point with optical matrix elements, in VASP, 6 runs (192 atoms): 1,785 to 4,758 s each on 32 vCPUs (AMD EPYC, Intel Xeon).", "PBEsol single point with optical matrix elements, in VASP, 6 runs (192 atoms): 1,512 to 4,627 s each on 32 vCPUs (AMD EPYC, Intel Xeon).", "LDA single point with optical matrix elements, in VASP, 6 runs (192 atoms): 1,930 to 3,692 s each on 32 vCPUs (AMD EPYC, Intel Xeon)."]}